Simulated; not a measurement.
{"formula": "MnSb3(PO4)6", "space_group": "P1", "property": "Mössbauer parameters", "of": {"nucleus": "121Sb"}, "method": {"name": "r²SCAN", "program": "dft", "known_error": "In our tests its isomer shifts missed 16 measured ones by 0.5 mm/s on average, and its quadrupole couplings missed 83 measured ones of various elements, three of them Sb's, by 10% in the median."}, "notes": ["The parameters are for atoms at rest. Velocities are for the γ ray of 37.13 keV. They are calculated without the U, on the structure and in the magnetic order that r²SCAN+U gave. The coupling is eQVzz, for the ground level's tabulated quadrupole moment Q of −543 mb (Stone, IAEA, INDC(NDS)-0833, 2021). A site's number counts its element's sites in the structure's order.", "The hyperfine field rests on the calculated magnetic order, leaves out its orbital and dipolar parts, and isn't given as a value. At Sb in Pd₂MnSb it was 15% too large (Phys. Rev. C 13, OSTI 7362589).", "The isomer shift is against InSb, from the density at the nucleus by a straight line that is fitted to the measured shifts of 16 sites. In our tests that line put InSb itself at +0.47 mm/s, and not at zero. How well it ranks similar crystals hasn't been tested.", "Spin–orbit coupling is left out, which can move the gradients at and beside Sb. In our tests it moved some heavy elements' by next to nothing, and Bi's in Bi₂Se₃ by over half.", "The gradients are those of the magnetic state, whose order, uneven filling of the orbitals or slight distortion can give a site a gradient or an asymmetry that the structure's symmetry forbids.", "The remaining notes are on the crystal's structure and ground state.", "In our tests on oxides, the gap in r²SCAN with a U missed measured ones by 0.5 eV on average, and was about as often too wide as too narrow.", "r²SCAN+U can choose the wrong magnetic order, or give one to a crystal that really has none.", "With a U, an order of the d orbitals can distort a crystal far more than it really does."], "caution": "The crystal's structure or ground state is in some doubt; see the notes after the results.", "values": {"sites": {"Sb1": {"isomer_shift_mm_per_s": 9.99, "quadrupole_coupling_mm_per_s": -1.48, "Vzz_1e21_V_per_m2": 3.37, "asymmetry": 0.39, "Vzz_axis": "at 82° to its shortest bond (to O)", "contact_hyperfine_field_T": null}, "Sb2": {"isomer_shift_mm_per_s": 10.27, "quadrupole_coupling_mm_per_s": 1.82, "Vzz_1e21_V_per_m2": -4.14, "asymmetry": 0.35, "Vzz_axis": "towards a neighbouring O", "contact_hyperfine_field_T": null}, "Sb3": {"isomer_shift_mm_per_s": 9.8, "quadrupole_coupling_mm_per_s": -1.74, "Vzz_1e21_V_per_m2": 3.97, "asymmetry": 0.13, "Vzz_axis": "towards a neighbouring O", "contact_hyperfine_field_T": null}}, "mean_isomer_shift_mm_per_s": 10.02}, "structure": {"cell": {"a": 8.253, "b": 8.299, "c": 8.8, "alpha": 62.09, "beta": 89.97, "gamma": 60.62}, "sites": [["Mn", "1a", 0, 0, 0], ["Sb", "1a", 0.2098, 0.5802, 0.6294], ["Sb", "1a", 0.4932, 0.0098, 0.4859], ["Sb", "1a", 0.7017, 0.5938, 0.1119], ["P", "1a", 0.0991, 0.0843, 0.2974], ["P", "1a", 0.3153, 0.0802, 0.8133], ["P", "1a", 0.386, 0.5055, 0.3069], ["P", "1a", 0.5989, 0.514, 0.8068], ["P", "1a", 0.8166, 0.8005, 0.3028], ["P", "1a", 0.8922, 0.7933, 0.813], ["O", "1a", 0.0935, 0.672, 0.7904], ["O", "1a", 0.1304, 0.0386, 0.1496], ["O", "1a", 0.1377, 0.885, 0.4779], ["O", "1a", 0.1757, 0.0106, 0.8551], ["O", "1a", 0.195, 0.6576, 0.1671], ["O", "1a", 0.2357, 0.3023, 0.7931], ["O", "1a", 0.2398, 0.147, 0.3253], ["O", "1a", 0.3453, 0.1109, 0.6306], ["O", "1a", 0.3734, 0.479, 0.4925], ["O", "1a", 0.4565, 0.448, 0.7944], ["O", "1a", 0.4884, 0.2739, 0.3373], ["O", "1a", 0.5164, 0.917, 0.9602], ["O", "1a", 0.5233, 0.7293, 0.6225], ["O", "1a", 0.5355, 0.5711, 0.2669], ["O", "1a", 0.559, 0.5715, 0.954], ["O", "1a", 0.6146, 0.9125, 0.3289], ["O", "1a", 0.7393, 0.904, 0.637], ["O", "1a", 0.8039, 0.3441, 0.8451], ["O", "1a", 0.8349, 0.6287, 0.2656], ["O", "1a", 0.836, 0.9745, 0.1562], ["O", "1a", 0.8671, 0.9613, 0.8509], ["O", "1a", 0.8787, 0.6087, 0.9656], ["O", "1a", 0.8901, 0.2734, 0.2588], ["O", "1a", 0.9721, 0.6595, 0.4864]], "relaxed_in": "r²SCAN+U (U = 1.7 eV on Mn)", "starting_structure": "a calculated one from the Materials Project"}, "ground_state": {"method": "r²SCAN+U", "program": "dft", "energy_above_hull_meV_per_atom": 0, "magnetic_order": "ferromagnetic", "kind_of_order_is_decided_in_this_method": false}, "notes_on_the_results": {"notes": ["At Sb1 the calculation gives a contact hyperfine field of +1.2 T, counted as positive along the crystal's net spin moment.", "At Sb2 the calculation gives a contact hyperfine field of +3.1 T, counted as positive along the crystal's net spin moment.", "At Sb3 the calculation gives a contact hyperfine field of +0.1 T, counted as positive along the crystal's net spin moment.", "By Löwdin's projections, Sb1's valence shell holds 0.90 s and 1.65 p electrons, of which the p orbital along the axis of Vzz holds 0.55 electrons, and the two across it 0.55 each on average; Sb2's valence shell holds 0.89 s and 1.65 p electrons, of which the p orbital along the axis of Vzz holds 0.55 electrons, and the two across it 0.55 each on average; Sb3's valence shell holds 0.91 s and 1.65 p electrons, of which the p orbital along the axis of Vzz holds 0.55 electrons, and the two across it 0.55 each on average. These counts move charge from anions to cations, so they compare only between sites with like neighbours, and to about 0.03 electron. In our tests an imbalance of under 0.2 electron followed the gradient poorly. In a few test crystals an s electron was worth about −19 mm/s of shift, and a p electron +1.", "The remaining notes are on the crystal's structure and ground state.", "The crystal's relaxation began in space group R3 with 34 atoms in the primitive cell, and didn't keep that symmetry.", "The magnetic order is undecided, since the lowest states are too close to rank with confidence. The spins lie 8.3 Å or more apart and hardly couple, so they would be paramagnetic at all but the lowest temperatures.", "The electrons with a U may settle in several states, and this is the lowest that a search found in this cell."]}, "run_times": {"this_property": ["r²SCAN single point, 3 runs (34 atoms, spin-polarised): from 51 s (3×3×3 k-mesh) to 3.4 min (108 k-points) on 16 vCPUs (AMD EPYC), summing to 6.8 min.", "r²SCAN single point with electric field gradients (34 atoms, 108 k-points, spin-polarised): 2.4 min on 16 vCPUs (AMD EPYC).", "Together these used 2.4 vCPU-hours."]}}